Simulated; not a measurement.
{"formula": "LaFeRhP2", "space_group": "I-4m2", "property": "Bader charges", "method": {"name": "r²SCAN, with Bader's analysis of the density", "program": "our DFT code", "known_error": "In our tests on over 100 crystals, our DFT code's and VASP's mean charges of an element differed by 0.01 e in the median, and by about 0.3 e at most, in perchlorates, where our DFT code's match a calculation with all the electrons."}, "notes": ["A Bader charge is not an oxidation state: in a salt it's usually smaller, and in an alloy it also counts how the atoms share the space.", "Our own script averages the atoms' charges, and gives any maximum of the density on a bond between two like atoms of a non-metal or metalloid to those atoms.", "Electrons between the atoms, as in an electride, count as an atom's unless the density has a maximum there.", "The remaining notes are on the crystal's structure and ground state.", "r²SCAN puts the magnetic metals Cr, Fe and Co too low in energy beside many of their compounds, so one that has been made can seem unstable, most of all where that element is among its competing phases.", "r²SCAN can give a metal moments that are too large, or that the real one lacks, and can choose the wrong order."], "structure": {"cell": {"a": 3.983, "c": 10.954}, "sites": [["La", "2a", 0, 0, 0], ["Fe", "2c", 0, 0.5, 0.25], ["Rh", "2d", 0, 0.5, 0.75], ["P", "4e", 0, 0, 0.3569]], "relaxed_in": "r²SCAN", "starting_structure": "a calculated one from the Alexandria database"}, "values": {"mean_charges_e": {"La": 1.58, "Fe": 0.47, "Rh": -0.43, "P": -0.81}, "mean_basin_volumes_Å3": {"La": 21.4, "Fe": 11.4, "Rh": 16.7, "P": 18.6}}, "ground_state": {"method": "r²SCAN", "program": "our DFT code", "energy_above_hull_meV_per_atom": 46, "magnetic_order": "antiferromagnetic"}, "run_times": {"this_property": ["Our DFT code, r²SCAN single point with Bader charges (10 atoms, 560 k-points, spin-polarised): 62 s on 16 vCPUs (AMD EPYC)."]}}